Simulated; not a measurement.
{"formula": "Ca5MnO6", "space_group": "C2/m", "property": "band gap", "method": {"name": "HSE06, without phonons or spin–orbit coupling", "program": "dft"}, "notes": ["Whether the gap is direct is judged in the zone of the magnetic cell, which is twice as large as the crystal's primitive cell and folds its bands.", "Excitations within a partly filled d shell can absorb light far below this gap.", "The remaining notes are on the crystal's structure and ground state.", "r²SCAN+U can choose the wrong magnetic order, or give one to a crystal that really has none."], "caution": "The crystal's structure or ground state is in some doubt; see the notes after the results.", "values": {"band_gap_eV": 4.45, "gap_type": "indirect", "least_direct_gap_eV": 4.48, "sizes_of_the_largest_moments_within_atomic_spheres_μB": {"Mn": 4.37}}, "structure": {"cell": {"a": 5.801, "b": 10.053, "c": 5.796, "beta": 109.44}, "sites": [["Ca", "2a", 0, 0, 0], ["Ca", "4g", 0, 0.3353, 0], ["Ca", "4h", 0, 0.167, 0.5], ["Mn", "2d", 0, 0.5, 0.5], ["O", "4i", 0.2557, 0, 0.745], ["O", "8j", 0.2459, 0.3367, 0.7474]], "relaxed_in": "r²SCAN+U (U = 1.7 eV on Mn)", "starting_structure": "a calculated one from the Alexandria database"}, "ground_state": {"method": "r²SCAN+U", "program": "dft", "energy_above_hull_meV_per_atom": 15, "band_gap_eV": 3.49, "magnetic_order": "antiferromagnetic", "kind_of_order_is_decided_in_this_method": false}, "notes_on_the_results": {"notes": ["The remaining notes are on the crystal's structure and ground state.", "The magnetic order is undecided, since the lowest states are too close to rank with confidence.", "The gap depends on the order: in r²SCAN+U and on the same k-points, another state, with a net moment of 5.0 μB per formula unit, has a gap that is 0.36 eV narrower."], "on_the_method": {"known_error": "We have no test on such salts of divalent manganese, and in our tests on ten ionic halides without moments, to which it gave 4 to 6 eV, HSE06 was 1.1 to 2.6 eV narrower than the measured band gap."}}, "run_times": {"this_property": ["HSE06 single point with band energies (24 atoms, 24 k-points, bands at 3 k-points, spin-polarised): 65 s on 16 vCPUs (AMD EPYC)."]}}